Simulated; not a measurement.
{"formula": "Na2ScTiS4", "space_group": "P2/m", "property": "magnetic ground state among collinear orders", "method": {"name": "r²SCAN", "program": "dft", "known_error": "On insulators without a U in our tests, it told rightly whether a magnet has a net moment or is an antiferromagnet in 124 of 135, missed measured ordered moments by 0.4 μB on average, and gave an order to 9 of 22 that really have none. Its competing phases and elements may have used any of our builds. Put on one zero, their energies agreed within 0.13 meV per atom in nine of ten, but about one magnetic run in fifty ended in another state."}, "notes": ["The moments are spins alone, and a site's is that within a sphere whose radius is about 0.4 of its atom's shortest bond."], "caution": "Some of these results are doubtful; see the notes after them.", "structure": {"cell": {"a": 6.4, "b": 3.691, "c": 6.896, "beta": 107.91}, "sites": [["Na", "1a", 0, 0, 0], ["Na", "1e", 0.5, 0.5, 0], ["Sc", "1f", 0, 0.5, 0.5], ["Ti", "1g", 0.5, 0, 0.5], ["S", "2m", 0.2454, 0, 0.7163], ["S", "2n", 0.268, 0.5, 0.2876]], "relaxed_in": "r²SCAN", "starting_structure": "a calculated one from the Alexandria database"}, "values": {"magnetic_order": "antiferromagnetic", "kind_of_order_is_decided_in_this_method": true, "net_moment_μB_per_formula_unit": 0.0, "site_moments_μB": {"Ti": [0.77, -0.77]}, "list_of_orders": [{"order": "spins opposed in none of the Ti–Ti pairs at 3.69 Å, all at 6.38 Å and half at 6.91 Å", "energy_meV_per_magnetic_atom": -23}, {"order": "spins opposed in none of the Ti–Ti pairs at 3.69 Å, half at 6.38 Å and all at 6.91 Å", "energy_meV_per_magnetic_atom": -16.3}, {"order": "the ground state's order (spins opposed in none of the Ti–Ti pairs at 3.69 Å, all at 6.38 Å and none at 6.91 Å)", "energy_meV_per_magnetic_atom": -9.6}, {"order": "spins opposed in none of the Ti–Ti pairs at 3.69 Å, all at 6.38 Å and all at 6.91 Å", "energy_meV_per_magnetic_atom": -8.9}, {"order": "parallel spins", "energy_meV_per_magnetic_atom": 0}, {"order": "spins opposed in all of the Ti–Ti pairs at 3.69 Å, all at 6.38 Å and none at 6.91 Å", "energy_meV_per_magnetic_atom": 16.5}]}, "ground_state": {"method": "r²SCAN", "program": "dft", "energy_above_hull_meV_per_atom": 17}, "notes_on_the_results": {"notes": ["By their coarse meshes of k-points, the list's energies can be several meV off.", "Spins are parallel out to 3.69 Å, and opposed in all of the Ti–Ti pairs at 6.40 Å and in none at 6.90 Å. The spins form alternating (100) layers, 6.1 Å apart.", "This is the lowest state found from 12 collinear starts. The list's distances and energies, per Ti, are from rougher runs with fewer k-points, on the structure relaxed from parallel spins. With the two compared states relaxed and with the full k-points, this state lies 12.1 meV per Ti below parallel spins. The order that is lowest in the list ends 0.7 meV per Ti above this one. The list leaves out further states, from +1.5 up.", "Calculated moments can open a gap as narrow as this crystal's in one that is really a metal, as r²SCAN's do in TaSe₂, though a real gap may also be wider."]}}